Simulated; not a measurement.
{"formula": "Lu3TaO7", "space_group": "C222_1", "property": "Seebeck coefficient against doping and temperature", "of": {"carriers": "holes"}, "method": {"name": "Boltzmann equation at a constant relaxation time, on r²SCAN's bands with spin–orbit coupling", "program": "The DFT code and BoltzTraP2 26.3.1", "known_error": "In our only tests with gaps over 1 eV in r²SCAN, on three oxides and TiCoSb, whose gaps reach 2.2 eV, it fell short of all 14 measured coefficients, typically by a third."}, "notes": ["r²SCAN puts lutetium's filled 4f level too high, which may make the holes too heavy. In our tests on 66 wide-gap oxides of Lu, their conductivity mass in r²SCAN was typically 1.5 times that on HSE06's bands, and in 20 it was over twice that.", "BoltzTraP2 interpolated the bands from 124 k-points that symmetry leaves distinct, and misses further points near the edges by about 1 meV.", "Each mass is that of one parabolic band with as many holes and the same conductivity or Seebeck coefficient.", "The values without an axis are for grains of all orientations side by side.", "While one sign of carrier conducts, the coefficient depends on how the relaxation time changes with energy, and not on its length. The second set of values has scattering in proportion to the density of states, which in doped crystals missed measurements by more, nearly always falling short, and sometimes had the wrong sign.", "Doping only moves the Fermi level in the static crystal's bands, which is crude at 10²¹ per cm³. Phonon drag and polarons are left out, and whether the crystal can be so doped or so heated isn't calculated.", "The remaining notes are on the crystal's structure and ground state.", "In a wide-gap oxide of Ti, V, Nb, Ta, Mo or W, the gap in r²SCAN is typically 0 to 15% below the measured edge of absorption, by our tests.", "With spin–orbit coupling a gap in r²SCAN is usually too narrow, so it needn't be nearer the real one than the gap without."], "caution": "Some of these results are doubtful; see the notes after them.", "structure": {"cell": {"a": 7.437, "b": 10.325, "c": 7.306}, "sites": [["Lu", "4a", 0.0393, 0, 0], ["Lu", "8c", 0.2321, 0.2675, 0.7595], ["Ta", "4a", 0.5028, 0, 0], ["O", "4b", 0, 0.1291, 0.25], ["O", "4b", 0, 0.5727, 0.25], ["O", "4b", 0, 0.8596, 0.25], ["O", "8c", 0.1794, 0.3698, 0.0477], ["O", "8c", 0.2075, 0.3763, 0.475]], "relaxed_in": "r²SCAN", "starting_structure": "a calculated one from the Materials Project"}, "values": {"net_doping_per_cm3": [1e+18, 1e+19, 1e+20, 1e+21], "seebeck_coefficient_microvolt_per_K": {"300 K": [611, 414, 229, 107], "600 K": [738, 540, 345, 168], "900 K": [791, 592, 395, 204]}, "seebeck_coefficient_with_scattering_by_density_of_states_microvolt_per_K": {"300 K": [532, 335, 147, 12], "600 K": [639, 441, 246, 78], "900 K": [708, 509, 313, 129]}, "seebeck_coefficient_by_axis_microvolt_per_K": {"a": {"300 K": [619, 422, 238, 119], "600 K": [750, 552, 356, 178], "900 K": [798, 600, 402, 209]}, "b": {"300 K": [613, 416, 229, 101], "600 K": [734, 535, 340, 164], "900 K": [790, 591, 394, 204]}, "c": {"300 K": [587, 390, 201, 61], "600 K": [691, 493, 297, 121], "900 K": [751, 553, 356, 168]}}, "conductivity_over_relaxation_time_1e18_per_ohm_m_s": {"300 K": [0.013, 0.13, 1.2, 9.5], "600 K": [0.0089, 0.089, 0.87, 7.4], "900 K": [0.0066, 0.066, 0.65, 5.8]}, "conductivity_over_relaxation_time_by_axis_1e18_per_ohm_m_s": {"a": {"300 K": [0.021, 0.21, 2.1, 18], "600 K": [0.017, 0.16, 1.6, 14], "900 K": [0.013, 0.13, 1.3, 12]}, "b": {"300 K": [0.0095, 0.095, 0.92, 7.1], "600 K": [0.0066, 0.066, 0.65, 5.4], "900 K": [0.0048, 0.048, 0.47, 4.2]}, "c": {"300 K": [0.007, 0.07, 0.65, 3.6], "600 K": [0.0037, 0.037, 0.35, 2.4], "900 K": [0.0022, 0.022, 0.21, 1.7]}}, "fermi_level_below_the_valence_band_top_eV": {"300 K": [-0.12, -0.06, 0.01, 0.11], "600 K": [-0.31, -0.19, -0.07, 0.07], "900 K": [-0.53, -0.35, -0.17, 0.02]}, "conductivity_mass_in_electron_masses": {"300 K": [2.2, 2.2, 2.3, 3.0], "600 K": [3.2, 3.2, 3.2, 3.8], "900 K": [4.3, 4.3, 4.4, 4.9]}, "seebeck_mass_in_electron_masses": {"300 K": [2.5, 2.5, 2.7, 3.9], "600 K": [3.3, 3.3, 3.4, 3.6], "900 K": [3.3, 3.3, 3.3, 3.3]}, "highest_power_factor_over_relaxation_time_1e10_W_per_m_K2_s": {"300 K": 11, "600 K": 21, "900 K": 24}, "doping_at_that_power_factor_per_cm3": {"300 K": 1e+21, "600 K": 1e+21, "900 K": 1e+21}, "seebeck_coefficient_at_that_power_factor_microvolt_per_K": {"300 K": 107, "600 K": 168, "900 K": 204}, "gap_of_these_bands_eV": 3.69}, "ground_state": {"method": "r²SCAN", "program": "dft", "energy_above_hull_meV_per_atom": 14, "magnetic_order": "none"}, "notes_on_the_results": {"notes": ["The bands have a gap of 3.69 eV, against a gap of 3.82 eV without spin–orbit coupling.", "Within 0.3 eV of their top, the valence bands have maxima at the zone-boundary point k = (0, 1, 0) (one valley), at the zone-boundary point k = (0, 1, 0) (one valley, 0.10 eV lower), at Γ (one valley, 0.10 eV lower) and at Γ (one valley, 0.28 eV lower). Here k is in the reciprocal axes of the conventional cell. Valleys with a barrier of under 15 meV between them count as one.", "The highest power factor is sought among the dopings of 10¹⁷ to 10²¹ per cm³ that give the coefficient the carriers' own sign, and leave the Fermi level within 0.5 eV of the gap. At 300, 600 and 900 K it is still rising at one of those limits.", "The remaining notes are on the crystal's structure and ground state.", "Another structure of this formula, one built by analogy with a form of Er₃TaO₇, in space group P-1, lies 6 meV per atom below the crystal."]}, "run_times": {"this_property": ["r²SCAN+SOC single point with band energies, 3 runs (22 atoms, 36 k-points): from 30 s (bands at 14 k-points) to 2.4 min (bands at 114 k-points) on 16 vCPUs (AMD EPYC), summing to 3.4 min.", "BoltzTraP2, band interpolation and Boltzmann transport (22 atoms, 50 bands, 124 irreducible k-points): 11 s on 4 vCPUs (Intel Xeon).", "BoltzTraP2, band interpolation and search for valleys (22 atoms, 50 bands, 124 irreducible k-points): 3 s on 4 vCPUs (Intel Xeon).", "Together these used 56 vCPU-minutes."]}}